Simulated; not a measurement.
{"formula": "La3Rh2Cu2Si4", "space_group": "Immm", "property": "Bader charges", "method": {"name": "r²SCAN, with Bader's analysis of the density", "program": "our DFT code", "known_error": "In our tests on over 100 crystals, our DFT code's and VASP's mean charges of an element differed by 0.01 e in the median, and by about 0.3 e at most, in perchlorates, where our DFT code's match a calculation with all the electrons."}, "notes": ["Sites are numbered by element in the order of the structure's list, and are given only where an element's atoms differ by 0.05 e or more.", "A Bader charge is not an oxidation state: in a salt it's usually smaller, and in an alloy it also counts how the atoms share the space.", "Our own script averages the atoms' charges, and gives any maximum of the density on a bond between two like atoms of a non-metal or metalloid to those atoms.", "Electrons between the atoms, as in an electride, count as an atom's unless the density has a maximum there."], "structure": {"cell": {"a": 4.148, "b": 4.228, "c": 24.362}, "sites": [["La", "2a", 0, 0, 0], ["La", "4j", 0.5, 0, 0.147], ["Rh", "4i", 0, 0, 0.2491], ["Cu", "4j", 0.5, 0, 0.4024], ["Si", "4i", 0, 0, 0.45], ["Si", "4j", 0.5, 0, 0.3013]], "relaxed_in": "r²SCAN", "starting_structure": "a calculated one from the Open Quantum Materials Database"}, "values": {"mean_charges_e": {"La": 1.51, "Rh": -0.94, "Cu": -0.6, "Si": -0.36}, "charges_of_unlike_sites_e": {"Si1": -0.86, "Si2": 0.13}, "mean_basin_volumes_Å3": {"La": 21.5, "Rh": 19.2, "Cu": 18.1, "Si": 18.6}}, "ground_state": {"method": "r²SCAN", "program": "our DFT code", "energy_above_hull_meV_per_atom": 0, "magnetic_order": "none"}, "run_times": {"this_property": ["Our DFT code, r²SCAN single point with Bader charges (11 atoms, 400 k-points): 44 s on 4 vCPUs (AMD EPYC)."]}}